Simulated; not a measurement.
{"step": "SiI2N(C(CH3)(NCH(CH3)2))(CH(CH3)2)* → SiIN(C(CH3)(NCH(CH3)2))(CH(CH3)2)* + I*", "face": "CoSi₂(111)", "about": "Part of a network of reactions for the thermal atomic layer deposition of CoSi2 on itself. The slab was cut from the crystal at rev-vdW-DF2's lattice (a = 5.349 Å), and is 10.7 Å thick, with its lowest 50% of atoms held and Si outermost. In rev-vdW-DF2 it had the lowest surface energy of 18 endings of 9 low-index faces that aren't polar, each in its smallest cell, at chemical potentials midway between those of the film's equilibria with its two neighbouring solids. In rev-vdW-DF2's tests of this slab with Cl, CO and an adatom, a finer k-mesh than the energies' moved an energy of adsorption by up to 0.02 eV (1.6%), a wider cell (where the site was the same) by 0.01 eV (1.2%), and more held layers by 0.09 eV (7.5%), where the percentages are of those energies' mean size.", "method": "Plane-wave PAW DFT in our DFT code. rev-vdW-DF2 made the structures and vibrations, from starts that learned potentials proposed, and r²SCAN+rVV10, optB88-vdW and RPBE are single points on those structures. optB88-vdW is close kin to rev-vdW-DF2, so their agreement shows little, and RPBE has no dispersion, so it binds large fragments too weakly. A star marks what is adsorbed. Each fragment is alone in its cell on a clean face, where a film that grows is crowded and rough. Energies are electronic, with no zero-point energy unless they say so. The slab is Co48Si96, with its lowest 72 atoms held, in a cell of 1.49 nm² by 30 Å, with a dipole correction. Its k-mesh is 2×2 shifted for structures and 3×3 shifted for energies, which are extrapolated from a Gaussian smearing of 0.2 eV. Each energy had a search for lower electronic states. rev-vdW-DF2's also tested for a magnet, and the other methods have spin only where it found one. Wavenumbers are with the slab held still, so by the reduced mass the stretch of a bond to one of its atoms is too low, by up to about half where that atom is much the lighter. Reactants and products are each at their lowest found, and apart, from runs that aren't among those timed here. Atoms count as bonded within 1.22 times the sum of their covalent radii plus 0.1 Å, and hollows of different stacking aren't told apart.", "search": "The learned potential PET-MAD began 18 scans and 40 guesses with the bonds half made, and refined the lowest, which it also tried at 24 other places. Another learned potential climbed from 32 copies of the lowest tops. DFT tried 4 of the lowest paths, and a lower one may exist. Moves between sites and conformers are taken to be faster than the step. One calculator jumped between all these structures, which is the likely cause of any warning on its trajectory's energy.", "known_errors": ["Against 15 barriers of small molecules on Ru, Rh, Ir and NiAl, derived from measurements (three are those of functionals that match molecular beams, one of them RPBE), the mean absolute error was 0.41 eV (46% of the mean size) in rev-vdW-DF2, 0.50 (55%) in r²SCAN+rVV10, 0.35 (39%) in optB88-vdW and 0.16 (18%) in RPBE. On average rev-vdW-DF2 put the 7 from the gas 0.56 eV (77%) too low, the 5 splittings on the surface 0.29 eV (31%) too low and the 3 recombinations 0.28 eV (22%) too high. In rev-vdW-DF2, 29 differences between them of over 0.2 eV (0.87 on average) were 58% off, and 86% had the right sign. So rev-vdW-DF2 missed our pass mark (0.2 eV and 25%, with differences under 50% off and 85% right in sign). RPBE met it. Trends between faces are barely tested. No measured case had a halogen, a precursor or a large ligand, or was on Mo or a silicide.", "A random 162 steps were searched again on PET-MAD alone, about three times as hard and from another seed. In rev-vdW-DF2 its top was over 0.1 eV lower (about 14% of a typical barrier) in 24, and that much higher in 11. Only 10 of the lower ones were converged saddles that lead to the products, and those were at most 0.5 eV lower.", "As a test of the program alone, VASP made r²SCAN+rVV10 single points on the same structures for 1099 steps of smaller fragments without spin. Its barriers differed from our DFT code's by a mean 0.004 eV (0.6% of their mean size), and by at most 0.03."], "outcome": "The top is a saddle that was converged on DFT's forces, with a negative curvature along its mode. DFT relaxations from its two sides gave the structures before and after it. Those could stop at 0.05 eV/Å, so either may be a shelf and no true minimum.", "top_above_the_reactants_eV": {"rev-vdW-DF2": 0.09, "r²SCAN+rVV10": 0.09, "optB88-vdW": 0.09, "RPBE": 0.06, "range": "0.03 eV, of values near zero (0.00 eV without RPBE)"}, "reaction_energy_eV": {"rev-vdW-DF2": -0.61, "r²SCAN+rVV10": -0.78, "optB88-vdW": -0.54, "RPBE": -0.79, "range": "0.25 eV, 37% of their mean size (0.24 eV without RPBE)", "signs": "agree"}, "rates": {"about": "By transition-state theory, at kT/h over the highest in free energy of the top and the two sides, with no tunnelling, diffusion or count of equivalent paths. Where two fragments meet, a constant is per site, and is to be multiplied by both coverages. The adsorbate's atoms vibrate harmonically on a rigid slab, with imaginary modes and those under 50 cm⁻¹ raised to that, which understates the entropy of what is loosely bound.", "°C": [200, 300, 400], "forward": {"rev-vdW-DF2_zero_point_change_to_the_top_eV": -0.02, "rev-vdW-DF2_prefactor_over_the_top_at_300_°C_per_s": "6.1e+12", "log10_rate_constant_per_s": {"rev-vdW-DF2": [12.1, 12.2, 12.3], "r²SCAN+rVV10": [12.0, 12.2, 12.3], "optB88-vdW": [12.0, 12.1, 12.3], "RPBE": [12.3, 12.4, 12.5], "range": [0.3, 0.3, 0.2], "range_without_RPBE": [0.1, 0.1, 0.0]}}, "backward": {"rev-vdW-DF2_zero_point_change_to_the_top_eV": -0.01, "rev-vdW-DF2_prefactor_over_the_top_at_300_°C_per_s": "1.5e+12", "log10_rate_constant_per_s": {"rev-vdW-DF2": [4.9, 6.2, 7.1], "r²SCAN+rVV10": [3.0, 4.6, 5.7], "optB88-vdW": [5.5, 6.7, 7.5], "RPBE": [3.2, 4.8, 5.9], "range": [2.5, 2.1, 1.8], "range_without_RPBE": [2.5, 2.1, 1.8]}}}, "in_rev-vdW-DF2": {"apart": {"SiI2N(C(CH3)(NCH(CH3)2))(CH(CH3)2)*": "N to 1 Si; Si to 1 Co and 2 Si", "SiIN(C(CH3)(NCH(CH3)2))(CH(CH3)2)*": "N to 1 Si; Si to 1 Co and 2 Si", "I*": "I to 1 Co and 1 Si"}, "along_the_path": {"before": {"eV_against_the_top_on_the_structures_mesh": -0.08, "parting_Si28–I29_Å": 2.61, "bonded": "N to 1 Si; Si to 1 Co and 2 Si"}, "top": {"eV_against_the_top_on_the_structures_mesh": 0.0, "parting_Si28–I29_Å": 3.09, "bonded": "N to 1 Si; Si to 1 Co and 3 Si; I to 1 Si"}, "after": {"eV_against_the_top_on_the_structures_mesh": -0.4, "parting_Si28–I29_Å": 4.83, "bonded": "N to 1 Si; Si to 1 Co and 2 Si; I to 1 Si"}}, "at_the_top": {"bonds_to_the_slab_Å": {"N6–Si(s)": [1.95], "Si28–Co(s)": [2.16], "Si28–Si(s)": [2.73, 2.84, 2.88], "I29–Si(s)": [2.76]}, "own_bonds_Å": {"C1–C5": 1.5, "C5–N6": 1.33, "N6–C7": 1.5, "C7–C9": 1.53, "C7–C13": 1.53, "C5–N17": 1.36, "N17–C18": 1.5, "C18–C20": 1.54, "C18–C24": 1.53, "N17–Si28": 1.81, "Si28–I29": 3.09, "Si28–I30": 2.58}, "bader_charge_e": -0.37, "bader_charges_e": {"C1": 0.02, "C5": 1.01, "N6": -1.33, "C7": 0.3, "C9": 0.02, "C13": 0.01, "N17": -1.42, "C18": 0.31, "C20": 0.02, "C24": 0.02, "Si28": 1.25, "I29": -0.35, "I30": -0.43}, "work_function_eV": {"clean": 5.15, "with_it": 4.09}, "d_band_centre_of_the_bonded_atoms_when_clean_eV": -1.25, "largest_move_of_a_slab_atom_Å": 0.34, "wavenumbers_cm-1": "34i 26 35 50 58 64 72 78 81 86 122 133 146 149 172 192 204 206 221 240 244 256 286 302 331 335 388 397 417 433 465 506 567 572 715 771 832 874 901 905 913 929 933 991 1012 1032 1102 1106 1116 1121 1150 1163 1274 1284 1306 1343 1346 1351 1359 1369 1373 1407 1421 1424 1428 1432 1436 1443 1445 1454 1459 1462 1489 2896 2899 2939 2940 2942 2953 2986 3000 3005 3007 3012 3017 3025 3028 3029 3056 3121", "structure_Å": "C1 0.00 0.00 4.44; H2 -0.18 -0.85 5.10; H3 1.08 0.17 4.35; H4 -0.44 0.89 4.90; C5 -0.63 -0.24 3.09; N6 -0.82 0.76 2.23; C7 -0.56 2.19 2.59; H8 -0.57 2.68 1.61; C9 -1.74 2.79 3.36; H10 -1.86 2.34 4.36; H11 -2.67 2.64 2.81; H12 -1.57 3.87 3.49; C13 0.80 2.54 3.20; H14 1.60 1.89 2.80; H15 1.04 3.57 2.91; H16 0.82 2.50 4.30; N17 -1.05 -1.49 2.77; C18 -0.52 -2.74 3.40; H19 -0.84 -3.52 2.69; C20 -1.16 -3.10 4.75; H21 -0.67 -2.61 5.60; H22 -1.07 -4.19 4.91; H23 -2.23 -2.85 4.77; C24 1.01 -2.81 3.44; H25 1.31 -3.84 3.68; H26 1.45 -2.15 4.19; H27 1.43 -2.56 2.45; Si28 -2.50 -1.61 1.70; I29 -3.83 -4.27 2.54; I30 -4.20 -0.41 3.22; Si(s) -1.26 0.60 0.33; Co(s) -2.43 -1.29 -0.43; Si(s) -4.71 -1.29 -0.06; Si(s) -1.26 -3.28 -0.07; Si(s) -4.57 -5.04 0.00"}}, "notes": ["Whatever has over nine atoms other than H is in a wider cell than the rest. Each energy is taken against its own cell's clean slab."], "run_times": ["a search for a fragment's poses with the learned potential PET-MAD (174 atoms): 3,118 s on 16 vCPUs (Intel Xeon).", "a search for a step's saddles with the learned potential PET-MAD (174 atoms): 3,354 s on 16 vCPUs (Intel Xeon).", "rev-vdW-DF2 search for a saddle and its ends in our DFT code, with the learned potential PET-MAD choosing the steps, 2 runs (174 atoms): 1,804 to 6,377 s each on 16 vCPUs (Intel Xeon).", "rev-vdW-DF2 relaxation of a slab in our DFT code (144 atoms): 66 s on 16 vCPUs (AMD EPYC).", "rev-vdW-DF2 single point on a slab in our DFT code, with a search for lower electronic states, 3 runs (144 to 174 atoms): 41 to 1,407 s each on 16 vCPUs (AMD EPYC, Intel Xeon).", "r²SCAN+rVV10 single point on a slab in our DFT code, with a search for lower electronic states, 2 runs (144 to 174 atoms): 256 to 508 s each on 16 vCPUs (AMD EPYC).", "optB88-vdW single point on a slab in our DFT code, with a search for lower electronic states, 2 runs (144 to 174 atoms): 76 to 257 s each on 16 vCPUs (AMD EPYC, Intel Xeon).", "RPBE single point on a slab in our DFT code, with a search for lower electronic states, 2 runs (144 to 174 atoms): 65 to 105 s each on 16 vCPUs (AMD EPYC, Intel Xeon).", "searches for saddles and their ends with a learned potential, and not DFT (174 atoms): 21 s on one shared H100.", "rev-vdW-DF2 force constants of an adsorbate by finite differences in our DFT code, 5 runs (174 atoms): 1,121 to 3,886 s each on 16 vCPUs (AMD EPYC, Intel Xeon)."]}